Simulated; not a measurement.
{"material": "amorphous SiO₂/largely crystalline HfO₂ with an oxide layer of 50% Al and 50% W", "family": "dipole layers between amorphous silica and largely crystalline hafnia", "design": {"dopant": "Al", "codopant": "W", "share": 50}, "added_cations_1e14_per_cm2": {"Al": 3.63, "W": 3.63}, "method": "Learned potentials made this structure. NEP89 quenched the two films, and PET-MAD relaxed them, and then, with every mass set to 25 u, melted the middle of the stack at 5000 K, held it at 3200 K for 4.5 ps, cooled it to 1400 K in 9 ps and then to 100 K, and relaxed it. r²SCAN at 500 eV (PAW, Γ point, dipole correction) then relaxed it for up to 12 steps, towards 0.12 eV/Å. Atoms tagged 0 stayed where the potentials put them, and those tagged 2 moved as one body. The undoped stacks' and crystalline oxides' values were calculated beforehand in the DFT code, with the same PAW files. A threshold shift is the vacuum step of a blank, which is the same stack with a layer of HfO₂, less this stack's.", "check_against_measurements": "This method missed its check: for six elements, differences between mean shifts were 0.32 V off, where 0.25 was allowed and predicting no change gives 0.44. That supports a large change's direction, and not its size. The other quantities are unchecked. Measured with Al alone, in other stacks: +40 mV for each 10¹⁴/cm² (Suarez-Segovia et al., IEEE Electron Device Letters), and +0.12 V for 0.56 nm of its oxide (Zheng et al., IEEE Transactions on Electron Devices, 2022). No measured shift was compared for W.", "limits": "There is no silicon channel, gate metal or fixed charge, and the layer was put at the interface by hand. The potentials have no explicit long-range electrostatics. PET-MAD's energies favour large dipoles more than r²SCAN's do, so it probably exaggerates differences between layers. The slab's free faces can set its gap. The melt's height is fixed by an assumed volume for each oxide, which the added thickness mostly repeats.", "note": "This is one small glass. Its step scatters from glass to glass by 0.6 to 1.2 V, depending on the layer, so only the mean of many is a prediction. A state's shares are as the DFT code divides it among the atoms, and another division would give other shares.", "zero_of_the_shifts": "The blank only adds HfO₂ to HfO₂, which should shift nothing, yet its vacuum step lies 0.26 ± 0.05 V from that of the stack with no layer, for an unknown cause. So the zero of these shifts is unsure by about that much, and those from the blank were mostly more negative than the measured ones.", "threshold_shift_of_all_cells_V": {"mean": 0.095, "standard_error": 0.073, "cells": 124, "mean_from_the_stack_with_no_layer": 0.362}, "r2SCAN": {"vacuum_step_hafnia_less_silica_eV": -0.771, "slab_gap_eV": 2.371, "highest_filled_state_shares": {"O": 0.96, "Si": 0.0, "Hf": 0.04, "W": 0.0, "Al": 0.0}, "lowest_empty_state_shares": {"O": 0.38, "Si": 0.03, "Hf": 0.01, "W": 0.58, "Al": 0.01}, "threshold_shift_V": -0.753, "largest_force_left_eV_per_angstrom": 0.093, "dopants": {"Al": {"effective_coordination_number": 4.11, "oxygen_bond_angstrom": 1.79, "share_of_its_oxygens_on_Si": 0.2, "share_of_its_oxygens_on_Hf": 0.6}, "W": {"effective_coordination_number": 4.34, "oxygen_bond_angstrom": 1.816, "share_of_its_oxygens_on_Si": 0.17, "share_of_its_oxygens_on_Hf": 0.61}}, "Si_O_Si_bridges": 45, "oxygens_on_one_Si": 6, "O_O_bonds": 0}, "structure_from_the_learned_potentials": {"cell_angstrom": [10.5, 10.5, 30.0], "elements": "O Si Si O O O Si O O O O Si O Si Si O Si Si O O O Si Si O O O O O O O O O Si O O O Si Si O O O Si O O O O Si O Si O Si O O O O Si O O Si Si O O Si Si O O Si O Si O O O Hf O O Hf O O Hf O O O Hf Hf Hf O O Hf O O Hf O O Hf O O O Hf O O O O O O Hf Hf O O O O O O O O O O O Hf Hf O O O O O O Hf Hf O O Hf O O Hf Hf Hf O O O O Hf O Hf Hf Hf O O O O W O O Al O W O Al O W W O O Al O O O O Al O O O", "tags": "11011110011110101111101110110111100101000000001100000110011111001001000012212211222112212211122211111112211121121222122111212212221122222111122111111111111111111111111111", "positions_angstrom": [[1.41, 2.469, 9.836], [1.541, 7.913, 9.638], [0.545, 3.571, 9.039], [0.047, 2.715, 12.085], [0.025, 4.624, 10.094], [7.775, 2.888, 12.147], [4.67, 5.724, 12.271], [4.433, 6.752, 5.452], [5.133, 9.379, 5.948], [8.532, 9.283, 10.759], [4.839, 5.47, 9.696], [9.871, 5.885, 10.811], [8.859, 0.238, 12.972], [8.955, 9.348, 7.088], [5.358, 8.853, 11.866], [5.259, 4.156, 5.508], [0.276, 8.027, 13.699], [8.357, 9.338, 12.388], [0.988, 6.552, 13.306], [5.599, 1.932, 10.645], [9.371, 5.106, 12.222], [8.358, 6.497, 8.342], [2.383, 9.728, 12.039], [5.509, 4.334, 12.099], [3.051, 5.451, 12.008], [4.256, 7.725, 7.889], [8.63, 6.435, 9.935], [0.373, 7.195, 10.571], [6.817, 6.023, 8.266], [2.065, 3.913, 14.303], [9.325, 8.149, 12.979], [6.751, 9.064, 12.704], [5.97, 0.578, 9.678], [9.848, 2.943, 8.065], [9.446, 10.3, 8.302], [3.942, 9.434, 12.488], [4.066, 5.213, 5.886], [0.812, 1.664, 11.128], [5.896, 3.523, 7.918], [5.955, 1.586, 5.993], [10.474, 4.151, 5.775], [6.244, 3.152, 6.372], [1.408, 8.662, 8.125], [2.59, 8.597, 5.885], [10.284, 9.016, 6.163], [8.441, 7.936, 7.662], [6.447, 3.22, 11.292], [10.184, 0.708, 10.53], [6.064, 0.06, 6.606], [7.864, 3.404, 6.186], [1.165, 8.214, 6.592], [2.559, 4.74, 5.438], [1.379, 4.453, 7.941], [7.563, 0.859, 9.598], [1.983, 0.808, 11.873], [1.242, 4.994, 6.39], [0.971, 6.608, 6.421], [2.535, 6.65, 9.472], [9.226, 3.489, 12.67], [8.936, 0.036, 9.807], [5.54, 9.718, 10.484], [7.074, 4.089, 10.084], [9.262, 3.897, 6.85], [3.867, 6.323, 8.679], [2.17, 9.06, 10.578], [5.434, 0.229, 8.106], [4.122, 8.143, 6.291], [1.375, 9.09, 13.143], [6.134, 4.733, 8.979], [9.126, 5.378, 7.492], [7.634, 10.082, 6.449], [3.843, 5.244, 7.485], [3.989, 8.934, 17.574], [5.615, 7.731, 22.745], [5.614, 10.454, 22.552], [0.377, 2.541, 19.285], [9.114, 7.731, 22.744], [7.366, 5.245, 24.506], [1.779, 4.088, 16.497], [2.589, 9.915, 16.309], [9.117, 10.454, 22.552], [0.364, 2.804, 24.556], [9.114, 3.952, 24.133], [9.106, 5.082, 20.407], [3.838, 2.828, 18.592], [3.864, 5.245, 24.507], [9.113, 2.48, 22.744], [7.369, 2.505, 18.845], [3.864, 8.053, 24.558], [7.364, 2.803, 24.562], [9.14, 10.363, 20.404], [0.45, 9.161, 20.516], [1.918, 4.246, 18.536], [9.116, 9.201, 24.135], [0.365, 8.053, 24.558], [0.365, 10.496, 24.509], [7.271, 6.436, 20.924], [2.131, 5.178, 20.462], [2.927, 9.28, 19.124], [4.261, 7.063, 16.932], [3.876, 4.313, 16.819], [7.314, 0.387, 18.153], [0.43, 3.918, 20.733], [0.364, 5.246, 24.507], [2.115, 3.951, 24.133], [7.417, 7.853, 19.276], [0.487, 6.466, 20.768], [7.811, 2.984, 16.975], [7.364, 10.494, 24.509], [7.302, 1.216, 20.86], [0.297, 2.682, 16.953], [9.116, 5.205, 22.549], [3.845, 3.847, 20.327], [2.115, 10.454, 22.552], [5.615, 5.205, 22.55], [5.615, 2.48, 22.746], [9.154, 1.524, 19.197], [5.615, 3.952, 24.133], [7.364, 6.616, 23.033], [2.123, 6.101, 15.632], [8.08, 0.285, 15.472], [0.588, 0.236, 17.926], [2.115, 2.479, 22.744], [3.828, 6.308, 20.866], [3.865, 2.804, 24.559], [3.864, 1.365, 23.035], [5.609, 5.116, 20.427], [7.365, 8.053, 24.56], [2.114, 5.205, 22.55], [2.115, 9.201, 24.134], [0.368, 1.17, 20.916], [9.044, 6.576, 19.116], [0.364, 6.615, 23.032], [5.616, 9.201, 24.135], [0.363, 1.365, 23.034], [2.114, 7.731, 22.742], [3.864, 10.495, 24.51], [2.697, 2.132, 16.672], [3.909, 0.682, 21.01], [2.057, 10.466, 20.427], [2.277, 1.693, 19.259], [7.364, 1.365, 23.035], [3.864, 6.616, 23.032], [5.727, 0.035, 20.379], [5.188, 7.196, 11.765], [9.367, 3.965, 18.718], [5.568, 9.068, 18.873], [5.946, 6.384, 18.775], [5.262, 5.538, 17.21], [9.118, 8.965, 18.954], [7.45, 8.272, 17.025], [9.209, 1.167, 14.394], [5.304, 10.028, 16.295], [2.458, 5.567, 13.833], [0.107, 7.991, 15.283], [10.497, 7.773, 19.408], [4.322, 5.912, 13.938], [1.408, 0.756, 16.497], [7.056, 9.963, 16.692], [7.352, 9.205, 20.738], [9.223, 2.955, 14.221], [9.335, 3.801, 16.926], [1.012, 7.34, 18.049], [10.42, 5.144, 16.396], [5.639, 4.05, 18.482], [5.363, 1.599, 18.971], [0.591, 6.833, 16.48], [6.485, 5.488, 16.044], [7.345, 3.934, 20.389], [0.332, 0.733, 15.05]]}, "structure_after_r2SCAN": {"cell_angstrom": [10.5, 10.5, 30.0], "elements": "O Si Si O O O Si O O O O Si O Si Si O Si Si O O O Si Si O O O O O O O O O Si O O O Si Si O O O Si O O O O Si O Si O Si O O O O Si O O Si Si O O Si Si O O Si O Si O O O Hf O O Hf O O Hf O O O Hf Hf Hf O O Hf O O Hf O O Hf O O O Hf O O O O O O Hf Hf O O O O O O O O O O O Hf Hf O O O O O O Hf Hf O O Hf O O Hf Hf Hf O O O O Hf O Hf Hf Hf O O O O W O O Al O W O Al O W W O O Al O O O O Al O O O", "tags": "11011110011110101111101110110111100101000000001100000110011111001001000012212211222112212211122211111112211121121222122111212212221122222111122111111111111111111111111111", "positions_angstrom": [[1.442, 2.504, 9.832], [1.555, 7.93, 9.631], [0.545, 3.571, 9.039], [0.072, 2.774, 12.074], [0.007, 4.645, 10.066], [7.805, 2.934, 12.134], [4.73, 5.813, 12.241], [4.433, 6.752, 5.452], [5.133, 9.379, 5.948], [8.525, 9.385, 10.784], [4.841, 5.473, 9.692], [9.881, 5.92, 10.787], [8.895, 0.313, 13.027], [8.955, 9.348, 7.088], [5.384, 8.92, 11.856], [5.259, 4.156, 5.508], [0.278, 8.146, 13.655], [8.36, 9.438, 12.414], [0.989, 6.673, 13.257], [5.613, 1.984, 10.643], [9.389, 5.171, 12.198], [8.358, 6.497, 8.342], [2.408, 9.786, 11.994], [5.549, 4.403, 12.095], [3.111, 5.562, 11.96], [4.256, 7.725, 7.889], [8.632, 6.472, 9.929], [0.379, 7.227, 10.552], [6.817, 6.023, 8.266], [2.111, 4.093, 14.259], [9.316, 8.224, 12.965], [6.754, 9.171, 12.717], [5.976, 0.634, 9.666], [9.848, 2.943, 8.065], [9.446, 10.3, 8.302], [3.952, 9.474, 12.466], [4.066, 5.213, 5.886], [0.827, 1.715, 11.12], [5.896, 3.523, 7.918], [5.955, 1.586, 5.993], [10.474, 4.151, 5.775], [6.244, 3.152, 6.372], [1.408, 8.662, 8.125], [2.59, 8.597, 5.885], [10.284, 9.016, 6.163], [8.441, 7.936, 7.662], [6.468, 3.269, 11.297], [10.176, 0.793, 10.509], [6.064, 0.06, 6.606], [7.864, 3.404, 6.186], [1.165, 8.214, 6.592], [2.559, 4.74, 5.438], [1.379, 4.453, 7.941], [7.566, 0.925, 9.552], [2.02, 0.865, 11.823], [1.242, 4.994, 6.39], [0.971, 6.608, 6.421], [2.534, 6.657, 9.463], [9.249, 3.566, 12.646], [8.935, 0.101, 9.794], [5.56, 9.786, 10.481], [7.096, 4.11, 10.072], [9.262, 3.897, 6.85], [3.867, 6.323, 8.679], [2.2, 9.084, 10.55], [5.434, 0.229, 8.106], [4.122, 8.143, 6.291], [1.36, 9.204, 13.077], [6.134, 4.733, 8.979], [9.126, 5.378, 7.492], [7.634, 10.082, 6.449], [3.843, 5.244, 7.485], [4.09, 9.21, 17.506], [5.804, 8.103, 22.663], [5.803, 10.827, 22.47], [0.561, 2.913, 19.243], [9.303, 8.103, 22.662], [7.555, 5.617, 24.424], [1.933, 4.349, 16.458], [2.667, 10.162, 16.253], [9.306, 10.826, 22.47], [0.553, 3.176, 24.474], [9.304, 4.324, 24.051], [9.297, 5.454, 20.332], [4.01, 3.188, 18.535], [4.053, 5.618, 24.425], [9.302, 2.852, 22.662], [7.524, 2.858, 18.826], [4.053, 8.426, 24.477], [7.553, 3.175, 24.48], [9.315, 10.721, 20.314], [0.62, 9.526, 20.438], [2.078, 4.588, 18.466], [9.305, 9.573, 24.053], [0.554, 8.425, 24.476], [0.554, 10.868, 24.427], [7.447, 6.812, 20.833], [2.31, 5.567, 20.384], [3.085, 9.632, 19.058], [4.401, 7.347, 16.857], [4.048, 4.591, 16.75], [7.456, 0.714, 18.208], [0.625, 4.299, 20.683], [0.552, 5.618, 24.425], [2.304, 4.323, 24.051], [7.597, 8.198, 19.197], [0.667, 6.848, 20.687], [7.958, 3.306, 16.954], [7.553, 10.866, 24.427], [7.468, 1.58, 20.786], [0.442, 2.968, 16.916], [9.305, 5.577, 22.467], [4.016, 4.248, 20.24], [2.304, 10.826, 22.47], [5.804, 5.577, 22.468], [5.804, 2.852, 22.664], [9.33, 1.906, 19.146], [5.804, 4.324, 24.052], [7.553, 6.988, 22.951], [2.259, 6.342, 15.544], [8.071, 0.605, 15.497], [0.802, 0.576, 17.972], [2.304, 2.852, 22.662], [4.016, 6.7, 20.773], [4.054, 3.176, 24.477], [4.053, 1.737, 22.953], [5.785, 5.499, 20.346], [7.554, 8.425, 24.478], [2.303, 5.577, 22.468], [2.304, 9.573, 24.052], [0.549, 1.533, 20.84], [9.237, 6.938, 19.032], [0.553, 6.987, 22.95], [5.804, 9.574, 24.053], [0.552, 1.737, 22.952], [2.303, 8.104, 22.66], [4.053, 10.867, 24.428], [2.822, 2.398, 16.607], [4.096, 1.023, 20.924], [2.234, 10.836, 20.356], [2.468, 2.08, 19.227], [7.553, 1.738, 22.953], [4.053, 6.988, 22.95], [5.907, 0.383, 20.29], [5.255, 7.272, 11.698], [9.566, 4.336, 18.658], [5.721, 9.403, 18.759], [6.141, 6.721, 18.655], [5.429, 5.84, 17.11], [9.298, 9.319, 18.865], [7.565, 8.613, 16.961], [9.261, 1.323, 14.399], [5.346, 10.403, 16.304], [2.495, 5.739, 13.767], [0.176, 8.182, 15.239], [10.686, 8.142, 19.321], [4.373, 6.061, 13.881], [1.526, 1.029, 16.465], [7.089, 10.299, 16.745], [7.526, 9.562, 20.648], [9.258, 3.096, 14.199], [9.488, 4.085, 16.888], [1.212, 7.653, 17.972], [10.564, 5.407, 16.332], [5.811, 4.403, 18.419], [5.527, 1.973, 18.93], [0.724, 7.079, 16.443], [6.632, 5.798, 15.918], [7.525, 4.313, 20.325], [0.371, 0.939, 15.075]]}, "run_times": ["melt and quench of 2 cells with the learned potential PET-MAD, 64 runs (170 atoms): 2,884 to 5,459 s each on 4 vCPUs (AMD EPYC).", "r²SCAN relaxation, 127 runs (170 atoms): 126 to 1,342 s each on 16 vCPUs (AMD EPYC, Intel Xeon).", "HSE06 single point, 4 runs (170 atoms): 478 to 1,537 s each on 16 vCPUs (AMD EPYC, Intel Xeon)."]}